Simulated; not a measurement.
{"formula": "Cs2YbP2O7", "space_group": "Cm", "property": "spin–orbit splittings at the band edges", "method": {"name": "r²SCAN with spin–orbit coupling", "program": "dft", "known_error": "In our tests on 11 semiconductors with no atom heavier than tellurium, r²SCAN's split-off energies were typically 5% under the measured ones (in Carrier and Wei, arXiv:cond-mat/0403409), while its gaps are usually too narrow, and its spin splittings have had only one test against measurement (Sakano et al., arXiv:1205.3005)."}, "notes": ["The bands, and so the gap, were made self-consistent with spin–orbit coupling, with no atom moved.", "The remaining notes are on the crystal's structure and ground state.", "r²SCAN binds trivalent Yb too weakly, by about 0.6 eV for each Yb atom beyond its usual error, and divalent YbCl₂ by 0.4, in our tests against measurement.", "r²SCAN puts ytterbium's filled 4f states too high, so the real gap may be much wider than r²SCAN's.", "With spin–orbit coupling a gap in r²SCAN is usually too narrow, so it needn't be nearer the real one than the gap without."], "caution": "The crystal's structure or ground state is in some doubt; see the notes after the results.", "structure": {"cell": {"a": 10.35, "b": 5.976, "c": 7.416, "beta": 118.63}, "sites": [["Cs", "2a", 0, 0, 0], ["Cs", "2a", 0.4298, 0, 0.3237], ["Yb", "2a", 0.2114, 0, 0.6586], ["P", "2a", 0.6358, 0, 0.9126], ["P", "2a", 0.7861, 0, 0.3979], ["O", "2a", 0.4694, 0, 0.806], ["O", "2a", 0.6751, 0, 0.152], ["O", "2a", 0.944, 0, 0.4339], ["O", "4b", 0.2024, 0.2863, 0.8795], ["O", "4b", 0.2426, 0.2875, 0.4674]], "relaxed_in": "r²SCAN", "starting_structure": "a guess, made by putting other elements into another crystal's structure, and relaxing or resizing it with learned potentials"}, "values": {"r²SCAN_gap_without_the_coupling_eV": 0.19, "r²SCAN_gap_with_the_coupling_eV": 0.0}, "ground_state": {"method": "r²SCAN", "program": "dft", "energy_above_hull_meV_per_atom": 28, "magnetic_order": "none"}, "notes_on_the_results": {"notes": ["With the coupling any gap is under 0.05 eV in this functional, so there are no band edges to tell of.", "The remaining notes are on the crystal's structure and ground state.", "Another structure of this formula, one built by analogy with a form of Cs₂SrP₂O₇, in space group C2/c, lies 12 meV per atom below the crystal.", "Spin–orbit coupling takes the ground state's density of states at the Fermi level from 0.00 to 1.10 per eV per atom."]}, "run_times": {"this_property": ["r²SCAN+SOC single point with band energies (12 atoms, 72 k-points, with a search for the band edges over many further k-points): 1.7 min on 16 vCPUs (Intel Xeon)."]}}